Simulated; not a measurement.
{"material": "amorphous Si₆₂H₃₀C₈ at 1.875 g/cm³", "family": "covalent amorphous films", "design": {"base": "Si", "second": "H", "second_percent": 30, "third": "C", "third_percent": 8, "fourth": null, "fourth_percent": 0, "packing": 85}, "nominal_atomic_percent": {"C": 8.0, "H": 30.0, "Si": 62.0}, "method": "Learned potentials (NEPs) cooled 6 melts of about 127 atoms (starting temperature 2200 to 2700 K) at 5.1 to 85 K/ps, at the design's density. Of several coolings of each, the amorphous one of lowest energy was annealed by the learned potential PET-MAD. The amorphous ones were 6 from NEP89. r²SCAN+rVV10 then relaxed each glass's atoms at 0 K. Springs hindered gas molecules from forming while it was hot, and where there is Si they also hinder any O from bonding to C or H. The density is an input. So fast a quench leaves far more dangling bonds than a real film has, and the composition may really crystallise or unmix. VASP then calculated the cells in r²SCAN+rVV10 at one k-point, without spin. A cell counts as relaxed if no force is over 0.15 eV/Å. A learned potential proposes how the ions follow a strain or a field, and directions in which it slides are pinned. That can leave one cell's modulus a fifth too high. The moduli are Voigt's averages, an upper bound. Neighbours are counted within 0.4 Å of the sum of their covalent radii but not across four-membered rings, and their means are over the atoms other than hydrogen. The mean bond length averages each kind of bond's median, and leaves out bonds to hydrogen. The formation energy is from the elements' crystals and molecules, whose runs had their own cutoff and k-meshes, with no correction. The electrons' responses are plain r²SCAN's. The spectrum is of independent electrons on a finer mesh, with the empty bands raised by HSE06's shift. The index is at 633 nm, from ε∞ in a finite field, with that spectrum's dispersion. A defect's absorption can pull a cell's index below √ε∞.", "check_against_measurements": {"summary": "Against measurements on deposited films, at their measured densities, this method's mean error, and its root-mean-square error in a change, were: Young's modulus 15% high and 31% (9 cases, and 4 with no value); index 31% high and 76% (10 cases, and 7 with no value); dielectric constant κ 4% low and 23% (13 cases, and 1 with no value). Over amorphous materials of all sorts, they were 1% high and 2% for 50 bond lengths, and 1% high and 13% for 53 coordination numbers. The index did no better than predicting no change. No formation energy or thermal conductivity was compared.", "properties": {"Young's modulus": {"bar": "missed, with an error in a change of 31%, against a bar of 22% and 143% for predicting no change", "least_change_taken_as_resolved": "37%"}, "dielectric constant κ": {"bar": "missed, with an error in a change of 23%, against a bar of 15% and 40% for predicting no change", "least_change_taken_as_resolved": "27%"}, "mean bond length": {"bar": "missed, with an error in a change of 2.7% among films, against a bar of 2% and 22% for predicting no change", "least_change_taken_as_resolved": "4%"}, "mean coordination number": {"bar": "missed, with an error in a change of 13% (15% among films), against a bar of 10% and 69% for predicting no change", "least_change_taken_as_resolved": "17%"}}, "failed": {"refractive index": "an error in a change of 76%, against a bar of 3.5% and 18% for predicting no change"}}, "caution": "Some of these results are doubtful; see the notes after them.", "density_g_per_cm3": {"mean": 1.875, "standard_error": 0.0, "cells": 6}, "youngs_modulus_gpa": {"mean": 67.923, "standard_error": 1.753, "cells": 6}, "mean_coordination": {"mean": 3.985, "standard_error": 0.016, "cells": 6}, "mean_bond_length_angstrom": {"mean": 2.329, "standard_error": 0.005, "cells": 6}, "formation_energy_ev_per_atom": {"mean": 0.154, "standard_error": 0.007, "cells": 6}, "pressure_gpa": {"mean": -1.295, "standard_error": 0.251, "cells": 6}, "reuss_lower_bound_on_youngs_modulus_gpa": 61.598, "neighbours": {"C": {"C": {"number": 0.393, "median_distance_angstrom": 1.526}, "H": {"number": 2.475, "median_distance_angstrom": 1.093}, "Si": {"number": 1.115, "median_distance_angstrom": 1.901}}, "H": {"C": {"number": 0.662, "median_distance_angstrom": 1.093}, "Si": {"number": 0.346, "median_distance_angstrom": 1.494}}, "Si": {"C": {"number": 0.144, "median_distance_angstrom": 1.901}, "H": {"number": 0.168, "median_distance_angstrom": 1.494}, "Si": {"number": 3.673, "median_distance_angstrom": 2.374}}}, "notes_on_the_results": {"known_limit": "A later test found that the cells of amorphous Si₆₂H₃₀C₈ at 1.875 g/cm³ (a packing of 85) have partly unmixed. On average, Si is 95% of the atoms in a cell's richer half and 37% in the other, where a random mix would give about 69% and 55%. The means over the cells may therefore depend on their size, and needn't be a uniform film's. ", "remarks": ["Cell 1 gave no response to a field. Its gap in r²SCAN is under 0.25 eV, which is too narrow for a finite field.", "Cell 2 gave no response to a field. Its ε∞ was very uneven or far too large, as a level in the gap can make it, and is left out.", "Cell 3 gave no response to a field. Its gap in r²SCAN is under 0.25 eV, which is too narrow for a finite field.", "The cells together hold free molecules, which a real film might lose: 1 C2H6, 1 C3H8, 13 CH4.", "HSE06's highest filled and lowest empty levels at Γ, which may be a defect's, lie 0.35, 0.83, 0.17, 0.60 eV apart in the cells. It puts the six levels on each side of the gap 0.36 eV further apart, on average, than r²SCAN does."]}, "run_times": ["melt and quenches on learned NEPs in LAMMPS, and an anneal on PET-MAD-S 1.6, 6 runs (126 to 128 atoms): 5,557 to 6,686 s each on 4 vCPUs (AMD EPYC).", "r²SCAN+rVV10 relaxation in VASP, 6 runs (126 to 128 atoms): 854 to 1,135 s each on 16 vCPUs (AMD EPYC).", "r²SCAN response to a field in VASP, with no result, 2 runs: 98 to 106 s each on 16 vCPUs (AMD EPYC).", "r²SCAN+rVV10 elastic constants in VASP, 6 runs (126 to 128 atoms): 1,147 to 1,946 s each on 16 vCPUs (AMD EPYC).", "HSE06 levels in VASP, 4 runs (126 to 127 atoms): 118 to 148 s each on 16 vCPUs (AMD EPYC).", "r²SCAN optical spectrum in VASP, 4 runs (126 to 127 atoms): 479 to 748 s each on 16 vCPUs (AMD EPYC, Intel Xeon).", "r²SCAN response to a field in VASP, 2 runs (127 atoms): 1,504 to 1,892 s each on 16 vCPUs (AMD EPYC, Intel Xeon).", "r²SCAN+rVV10 force constants in VASP, 2 runs (127 atoms): 690 to 1,042 s each on 16 vCPUs (AMD EPYC, Intel Xeon)."]}